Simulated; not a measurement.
{"formula": "Ag2Cr2SnS6", "space_group": "C2/m", "property": "relaxed structure and formation energy", "method": {"name": "r²SCAN", "program": "dft", "known_error": "On compounds other than oxides and halides in our tests, it missed measured formation enthalpies by 0.06 eV per atom and volumes by 1.6% on average. Its competing phases and elements may have used any of our builds. Put on one zero, their energies agreed within 0.13 meV per atom in nine of ten, but about one magnetic run in fifty ended in another state."}, "notes": ["A learned potential took the relaxation's first steps, and DFT finished it. No distortion of lower symmetry was looked for, except any that an order of spins or orbitals brings, so the crystal may be unstable against one.", "The values with spin–orbit coupling rest on a further run, with no atom moved and the spins started along c. All the others leave it out.", "The hull is built from a list of measured and predicted phases of these elements, in the same method. Most of those were relaxed by a learned potential and then loosely by DFT, which in a few left the potential's cell as it was.", "In our tests the cohesive energies of 22 transition metals missed by 0.4 eV per atom on average, and a compound carries its elements' errors in proportion.", "A label such as S1 counts that element's sites, in the structure's order.", "Our list of phases has no other structure of this formula, so none was compared.", "Its gap is called direct or indirect in the zone of the magnetic cell, which is twice as large as the crystal's primitive cell and folds its bands.", "r²SCAN can choose the wrong magnetic order, or give one to a crystal that really has none."], "caution": "Some of these results are doubtful; see the notes after them.", "structure": {"cell": {"a": 6.195, "b": 10.811, "c": 7.667, "beta": 106.62}, "sites": [["Ag", "4g", 0, 0.177, 0], ["Cr", "4h", 0, 0.3392, 0.5], ["Sn", "2c", 0, 0, 0.5], ["S", "4i", 0.4112, 0, 0.6828], ["S", "8j", 0.1118, 0.1767, 0.3201]], "relaxed_in": "r²SCAN", "before_relaxation": {"source": "a calculated one from the Alexandria database", "space_group": "C2/m", "cell": {"a": 6.245, "b": 10.874, "c": 7.695, "beta": 106.52}, "sites": [["Ag", "4g", 0, 0.1799, 0], ["Cr", "4h", 0, 0.3394, 0.5], ["Sn", "2c", 0, 0, 0.5], ["S", "4i", 0.412, 0, 0.6803], ["S", "8j", 0.1145, 0.1784, 0.3219]]}}, "values": {"formation_energy_eV_per_atom": -0.656, "energy_above_hull_meV_per_atom": 41, "cohesive_energy_eV_per_atom": 3.72, "band_gap_eV": 1.85, "gap_is_direct": false, "least_direct_gap_eV": 2.07, "density_g_per_cm3": 4.26, "volume_Å3_per_atom": 22.36, "magnetic_order": "antiferromagnetic", "kind_of_order_is_decided_in_this_method": true, "net_moment_μB_per_formula_unit": 0.0, "formation_energy_with_spin_orbit_eV_per_atom": -0.654, "band_gap_with_spin_orbit_eV": 1.82, "dimensions_of_bonding": 3, "is_polar": false, "nearest_neighbours_Å": {"Ag–S": 2.35, "Cr–S": 2.39, "Sn–S": 2.53}, "neighbours": {"Ag": "2 S at 2.35 Å (180° apart)", "Cr": "6 S (2 at 2.39, 2 at 2.41 and 2 at 2.45 Å) [CrS₆ octahedron, angles 83 to 94°]", "Sn": "6 S (2 at 2.53 and 4 at 2.56 Å) [SnS₆ octahedron, angles 84 to 96°]", "S1": "2 Cr at 2.39 Å and 1 Sn at 2.53 Å", "S2": "1 Ag at 2.35 Å, 2 Cr at 2.41 and 2.45 Å and 1 Sn at 2.56 Å"}, "shortest_distances_of_other_pairs_Å": {"Ag–Ag": 3.48, "Cr–Cr": 3.48, "Cr–Sn": 3.55}, "lowest_mixture_of_other_formulas": [{"formula": "AgCrSnS4", "space_group": "Imma", "share_of_atoms": 0.636, "formation_energy_eV_per_atom": -0.67, "structure_is_from": "the Materials Project"}, {"formula": "AgCrS2", "space_group": "R-3m", "share_of_atoms": 0.364, "formation_energy_eV_per_atom": -0.744, "structure_is_by_analogy": true}], "energy_above_that_mixture_meV_per_atom": 41}, "notes_on_the_results": {"notes": ["Through its 6 S, Cr shares edges with 3 Cr and 3 Sn. Through its 6 S, Sn shares edges with 6 Cr. That count leaves out Ag.", "The formation energy is relative to fcc Ag, antiferromagnetic bcc Cr, grey Sn and orthorhombic S₈.", "The AgCrS₂ in the mixture lies 14 meV per atom below a measured form, which is in space group R3m (COD 1534298).", "In its magnetic order, a distortion strains the crystal by up to 1.9% and shifts atoms by up to 0.05 Å, which is averaged out in the structure that is given.", "Without a U, the gap in r²SCAN of a compound with moments on an open d shell can be several times too narrow."]}, "run_times": {"relaxation_and_ground_state": ["The learned potential PET-OMat, first guess at the structure, which DFT may not use (11 atoms): 12 s on 4 vCPUs (AMD EPYC).", "r²SCAN single point, 13 runs: from 8 s (11 atoms, 30 k-points, light settings) to 21 s (22 atoms, 15 k-points, spin-polarised, light settings) on 4 vCPUs (AMD EPYC), summing to 3.3 min.", "r²SCAN single point, 4 runs (spin-polarised): from 9 s (22 atoms, 18 k-points, light settings) to 28 s (22 atoms, 90 k-points) on 16 vCPUs (AMD EPYC), summing to 59 s.", "r²SCAN relaxation, 2 runs (spin-polarised): 13 s (11 atoms, 40 k-points, 7 steps) and 28 s (22 atoms, 24 k-points, 9 steps) on 16 vCPUs (AMD EPYC).", "r²SCAN single point with band energies, 4 runs (22 atoms, spin-polarised): from 13 s (18 k-points, bands at 16 k-points) to 66 s (90 k-points, bands at 110 k-points) on 16 vCPUs (AMD EPYC), summing to 2.7 min.", "r²SCAN+SOC single point with band energies (22 atoms, 18 k-points, bands at 16 k-points): 37 s on 16 vCPUs (AMD EPYC).", "Together these used 93 vCPU-minutes."]}}